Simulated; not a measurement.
{"formula": "RhPO4", "space_group": "Imma", "property": "band gap", "method": {"name": "HSE06, without phonons or spin–orbit coupling, but for the values that name the coupling", "program": "dft"}, "notes": ["If this gap lies between the filled and the empty d levels of Rh, excitations within that shell can absorb light far below it.", "HSE06's band edges were sought on its k-mesh, at points where the ground state's bands lie at or near their edges, and where its own levels pointed to a narrower gap. So a place that symmetry doesn't fix is usually taken from those bands, and is only rough.", "Coordinates of k are in the reciprocal axes of the conventional cell."], "values": {"band_gap_eV": 3.14, "gap_type": "indirect", "valence_top_at": "near k = (0.35, 0, 0)", "conduction_bottom_at": "Γ", "least_direct_gap_eV": 3.17, "least_direct_gap_at": "Γ", "band_gap_with_spin_orbit_eV": 3.14}, "structure": {"cell": {"a": 10.419, "b": 13.165, "c": 6.413}, "sites": [["Rh", "4a", 0, 0, 0], ["Rh", "8g", 0.25, 0.1314, 0.25], ["P", "4e", 0, 0.25, 0.0808], ["P", "8g", 0.25, 0.5758, 0.25], ["O", "8h", 0, 0.1535, 0.9522], ["O", "8i", 0.1223, 0.25, 0.2267], ["O", "16j", 0.1373, 0.0069, 0.2223], ["O", "16j", 0.2243, 0.1386, 0.5604]], "relaxed_in": "r²SCAN", "starting_structure": "a calculated one from the Materials Project"}, "ground_state": {"method": "r²SCAN", "program": "dft", "energy_above_hull_meV_per_atom": 0, "band_gap_eV": 1.51, "magnetic_order": "none"}, "notes_on_the_results": {"notes": ["At their nearest, the two edges' k-points lie 0.21 Å⁻¹ apart.", "Spin–orbit coupling doesn't change the gap in r²SCAN on this structure, and so is taken not to change HSE06's."], "on_the_method": {"known_error": "In our tests on 13 compounds of Ru, Rh or Os without moments, to which it gave under 2.3 eV, HSE06's gap was always wider than the measured one, by 0.35 eV on average."}}, "run_times": {"this_property": ["HSE06 single point with band energies (36 atoms, 32 k-points, bands at 3 k-points): 56 s on 16 vCPUs (AMD EPYC).", "r²SCAN+SOC single point with band energies (36 atoms, 24 k-points, with a search for the band edges over many further k-points): 33 s on 16 vCPUs (AMD EPYC).", "Together these used 24 vCPU-minutes.", "Of these, the runs added for a study of the band edges with spin–orbit coupling (methods run: r²SCAN+SOC) used 8.8 vCPU-minutes.", "A calculation may also rest on runs that weren't added for it."]}}